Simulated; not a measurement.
{"formula": "Ba2Ca3Ag2", "space_group": "C2/m", "property": "magnetic ground state among collinear orders", "method": {"name": "r²SCAN", "program": "dft", "known_error": "On metals with no moment on V to Ni or in an f shell in our tests, it told rightly whether a magnet has a net moment or is an antiferromagnet in 4 of 7, gave moments to 7 of 18 that have no magnetic order, and made weak magnets' moments several times too large. Its competing phases and elements may have used any of our builds. Put on one zero, their energies agreed within 0.13 meV per atom in nine of ten, but about one magnetic run in fifty ended in another state."}, "notes": ["The moments are spins alone, and a site's is that within a sphere whose radius is about 0.4 of its atom's shortest bond."], "caution": "Some of these results are doubtful; see the notes after them.", "structure": {"cell": {"a": 13.357, "b": 4.487, "c": 10.159, "beta": 116.75}, "sites": [["Ba", "4i", 0.345, 0, 0.208], ["Ca", "2a", 0, 0, 0], ["Ca", "4i", 0.1272, 0, 0.4317], ["Ag", "4i", 0.3471, 0, 0.7666]], "relaxed_in": "r²SCAN", "starting_structure": "a calculated one from the Alexandria database"}, "values": {"magnetic_order": "ferromagnetic", "kind_of_order_is_decided_in_this_method": false, "net_moment_μB_per_formula_unit": 0.39, "magnetisation_T": 0.017, "site_moments_μB": {"Ba": 0.04}, "spin_polarisation_at_fermi_level_percent": -17, "list_of_orders": [{"order": "parallel spins", "energy_meV_per_magnetic_atom": 0}, {"order": "no moments", "energy_meV_per_magnetic_atom": 19.8}]}, "ground_state": {"method": "r²SCAN", "program": "dft", "energy_above_hull_meV_per_atom": 31}, "notes_on_the_results": {"notes": ["By their coarse meshes of k-points, the list's energies can be several meV off.", "The polarisation is averaged over about 0.1 eV, and is negative since it favours the minority spin.", "The magnetic order is undecided, since a rougher run with opposed spins, which are slight within the atomic spheres, ended near or below parallel spins and wasn't followed up. The values are for the lowest of the other states. DFT often gives a metal weak moments that the real one lacks, so this one's may not be real.", "No state is clearly lower than this one, of those found from seven collinear starts. The list's distances and energies, per magnetic atom, are from rougher runs with fewer k-points, on the structure relaxed from parallel spins. With the two compared states relaxed and with the full k-points, the best other state lies 15.9 meV per magnetic atom higher. One rougher run, whose opposed spins are slight within the atomic spheres, ended 0.2 meV per magnetic atom below parallel spins, and isn't counted among the other states. So parallel spins may lead by less or not at all. The atoms that count as magnetic here are all of the Ba and 1/3 of the Ca."]}}